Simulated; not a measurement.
{"film": "amorphous In–Ga oxide (In:Ga = 1:1)", "defect": "an oxygen vacancy", "method": "Plane-wave PAW DFT in VASP 6.6.1, with the potentials In_d, Ga_d_GW, Zn, O and H, at 450 eV, in a periodic amorphous cell of about 72 metal atoms, made self-consistent at the one k-point (¼, ¼, ¼). Each run begins with a rough one in PBEsol, which in a charged cell gives a BRMIX warning, as it starts from neutral atoms. Every run is a single point at a structure that r²SCAN relaxed in our DFT code, in a cell that a learned potential had quenched. A defect's structure is a minimum from a search about one site. It needn't be the lowest there, nor its charge the stable one. The cell has one defect for about 100 O, and a uniform background cancels any charge. Its O are matched to the perfect film's by the least movement, which also names any vacant site, and a distance from the defect is from the nearest of that site and its H. r²SCAN and LAK are meta-GGAs, and HSE06 is a screened hybrid. A quadrupole coupling, as NMR sees it, is C_Q = eQV_zz/h, where V_zz is the largest principal value in size of the electric field gradient at the nucleus, with the atoms at rest and no spin. η is that tensor's asymmetry, from 0 to 1, and near 1 the sign of C_Q means little. Q is 2.85783 for ²H, −25.58 for ¹⁷O, 772 for ¹¹⁵In, 107 for ⁷¹Ga and 122 for ⁶⁷Zn, in mb (Pyykkö, Mol. Phys. 116, 1328, 2018), the last good to 8%. The cores are frozen, so their polarisation is left out. The atoms described are any H, any hydroxyl's O, the nearest metal to any H on metal and, where electrons are trapped, the nearby metal or pair of metals whose spheres gain most s electrons in r²SCAN. Beside an H, those must also match the metals that hold the electrons in our DFT code. If that leaves no O or no metal, the most changed one is added, which is that within 4 Å whose 1s level the defect moves most, up or down. In, Ga and Zn count as bonded to O within 2.65, 2.35 and 2.5 Å, and to H within 2.45, 2.2 and 2.25, and H to O within 1.3.", "film's_making": "The film is modelled by 8 cubic, periodic and stoichiometric cells of 180 atoms, with no surface and no hydrogen of their own. A learned potential cooled each from a melt, at 10 K/ps from 1,900 to 700 K, at no pressure. r²SCAN relaxed the cells to zero pressure, though a cube keeps a shear stress of about 1 GPa, and aged them: it put a vacancy (neutral, and +2) or a proton at each O, or a hydride beside each metal atom, relaxed, undid that and relaxed again, and kept any form that was over 0.04 eV lower with no O–O or metal–metal bond. A wider search can still find lower ones. A sputtered or ALD film isn't made so, and its structure may differ.", "known_errors": "Against PySCF's r²SCAN with all electrons in 11 small molecules, the gradients at In, Ga and Zn were on average 10 to 12% too small with the usual potentials, and 2 to 4% with semicore ones, which free the next s and p shells. With either they were about 4% too small at O, and 3% too large at H. In four cells of amorphous InGaZnO₄, semicore potentials raised In's by 10%, Ga's by 9% and Zn's by 4%. No value here is corrected for that. In five defects' cells with the usual potentials, a cutoff of 600 eV or four k-points moved an element's in r²SCAN by under 1% on average. No larger cell was tried, and no second code has repeated a film.", "lab_check": "Against seven measured couplings of Zn, Ga and O in crystalline oxides and hydroxides, r²SCAN's median miss was 20%, which misses our bar of 15%, LAK's 20% and HSE06's 18%. r²SCAN's were 20 to 26% too small at three Ga, 43% at the one Zn, and up to 17% too large at three O. With semicore potentials, which we tried afterwards, its median miss was 18%. We found none at In or H, or in a film.", "series": "Quadrupole couplings: oxygen vacancies in amorphous In–Ga oxide (In:Ga = 1:1)", "cell": {"name": "cell 6, site 79", "atoms_with_no_defect": "In36 Ga36 O108", "side_Å": 13.23, "film's_density_g/cm³": 6.02}, "charge": "0", "metals_about_the_vacant_site_in_the_perfect_film": "In3Ga", "atoms_within_4_Å_of_the_defect_or_described_below,_by_their_numbers_in_this_cell,_xyz_in_Å": "the vacant site: 0.00 0.00 0.00; In 15: 0.45 -0.79 -1.36; In 8: 1.51 0.95 0.83; O 117: 0.67 -0.35 2.23; Ga 62: -0.09 -1.89 1.48; In 29: -1.83 1.48 -0.64; O 116: -0.92 -2.43 -0.18; O 168: -2.60 0.26 0.88; O 119: -0.40 2.28 -1.98; O 129: 0.75 2.91 0.89; O 137: 2.53 1.73 -0.94; O 158: -0.80 -0.88 -3.02; O 95: 1.78 -2.50 -1.37; O 150: -1.64 -1.75 2.44; O 165: 1.93 -0.46 -3.12; In 35: -3.09 -1.91 0.88; O 163: 1.25 -3.13 1.74; In 28: 1.24 3.47 -1.21", "nuclei": [{"nucleus": "¹⁷O of atom 117", "is": "the most changed O within 4 Å", "neighbours_(and_how_many_O_each_metal_has)": "Ga at 1.88 Å (4 O), In at 2.08 Å (4 O), In at 2.13 Å (4 O)", "from_the_defect_Å": 2.35, "in_the_perfect_film": "Ga at 1.92 Å (5 O), In at 2.08 Å (5 O), In at 2.10 Å (5 O)", "moved_from_there_Å": 0.34, "in_the_perfect_film_in_r²SCAN": {"C_Q_MHz": 4.35, "η": 0.63}, "C_Q_MHz": {"r²SCAN": 5.86, "LAK": 5.4, "HSE06": 6.1}, "η": {"r²SCAN": 0.21, "LAK": 0.22, "HSE06": 0.21}}, {"nucleus": "¹¹⁵In of atom 15", "is": "a metal with a share of the trapped electrons", "neighbours": "O at 2.07, 2.17, 2.32 and 2.45 Å; nearest metal Ga at 2.96 Å", "from_the_defect_Å": 1.64, "in_the_perfect_film": "O at 2.02, 2.06, 2.09, 2.23 and 2.27 Å; nearest metal Ga at 2.92 Å", "moved_from_there_Å": 0.52, "s_electrons_gained_in_r²SCAN": 0.13, "in_the_perfect_film_in_r²SCAN": {"C_Q_MHz": 272, "η": 0.6}, "C_Q_MHz": {"r²SCAN": -302, "LAK": -315, "HSE06": -320}, "η": {"r²SCAN": 0.98, "LAK": 0.94, "HSE06": 0.96}}, {"nucleus": "¹¹⁵In of atom 8", "is": "a metal with a share of the trapped electrons", "neighbours": "O at 2.08, 2.10, 2.12 and 2.19 Å; nearest metal In at 3.00 Å", "from_the_defect_Å": 1.97, "in_the_perfect_film": "O at 2.07, 2.08, 2.08, 2.17 and 2.17 Å; nearest metal Ga at 3.08 Å", "moved_from_there_Å": 0.3, "s_electrons_gained_in_r²SCAN": 0.04, "in_the_perfect_film_in_r²SCAN": {"C_Q_MHz": 232, "η": 0.49}, "C_Q_MHz": {"r²SCAN": 190, "LAK": 193, "HSE06": 203}, "η": {"r²SCAN": 0.89, "LAK": 0.81, "HSE06": 0.89}}], "other_atoms_within_4_Å": {"columns": "the atom (and its neighbours), its distance from the defect in Å, C_Q in MHz in the perfect film in r²SCAN, the same here in r²SCAN, LAK and HSE06, and η here in r²SCAN", "rows": ["Ga 62 (4 O, was 5 O) 2.41 -13.2 26.9 27.0 27.5 0.52", "In 29 (4 O, was 5 O) 2.44 -180 182 180 194 0.61", "O 116 (In2Ga2) 2.61 -2.29 -3.79 -3.63 -3.89 0.29", "O 168 (In2Ga, was In2Ga2) 2.76 4.51 5.44 5.14 5.64 0.61", "O 119 (In2Ga) 3.04 5.14 5.19 4.85 5.43 0.51", "O 129 (In2Ga) 3.13 4.56 4.73 4.43 4.93 0.77", "O 137 (In2Ga) 3.20 4.66 4.43 4.09 4.61 0.75", "O 158 (In3) 3.24 4.47 5.21 4.79 5.48 0.40", "O 95 (In2Ga) 3.36 4.95 4.92 4.52 5.18 0.19", "O 150 (In2Ga) 3.42 -2.17 2.58 2.48 2.69 0.70", "O 165 (In3Ga) 3.70 2.58 2.26 2.07 2.46 0.90", "In 35 (6 O) 3.74 336 325 323 341 0.65", "O 163 (In3Ga, was In2Ga) 3.79 -3.09 -2.73 -2.56 -2.85 0.46", "In 28 (6 O) 3.88 -83 -78 -76 -82 0.54"]}, "run_times": ["r²SCAN ground state, with core levels and field gradients, in VASP, 2 runs (179 to 180 atoms): 454 to 664 s each on 16 vCPUs (AMD EPYC, Intel Xeon).", "LAK ground state, with core levels and field gradients, in VASP (179 atoms): 1,095 s on 16 vCPUs (AMD EPYC).", "HSE06 ground state, with core levels and field gradients, in VASP (179 atoms): 2,783 s on 16 vCPUs (AMD EPYC)."]}